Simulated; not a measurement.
{"formula": "VAu2Zn", "space_group": "P4/mmm", "property": "magnetic moments under pressure", "method": {"name": "r²SCAN, from cells of slightly less and more volume with the shape and atoms relaxed, at 0 K", "program": "dft", "known_error": "In our tests of r²SCAN on three strongly magnetic metals, the net moment's fall with pressure was within 12% of the measured one in two of them, but three times too small in YFe₂, and in 29 crystals whose d ln m/d ln V was 1 or more, another meta-GGA found no magnetic order in half, and typically differed by a factor of two in the rest."}, "notes": ["The values leave out spin–orbit coupling.", "The remaining notes are on the crystal's structure and ground state.", "r²SCAN can give a metal moments that are too large, or that the real one lacks, and can choose the wrong order."], "values": {"log_moment_slope_with_log_volume": 0.96, "hydrostatic_bulk_modulus_GPa": 137}, "structure": {"cell": {"a": 2.97, "c": 7.209}, "sites": [["V", "1a", 0, 0, 0], ["Au", "2h", 0.5, 0.5, 0.2583], ["Zn", "1b", 0, 0, 0.5]], "relaxed_in": "r²SCAN", "starting_structure": "a calculated one from the Alexandria database"}, "ground_state": {"method": "r²SCAN", "program": "dft", "energy_above_hull_meV_per_atom": 0, "magnetic_order": "antiferromagnetic"}, "notes_on_the_results": {"notes": ["With 2% less and more volume (steps of 0.02 in ln V), and the shape and atoms relaxed, in the same magnetic order, the pressure changes by +2.89 and −2.59 GPa, which is a bulk modulus of 137 GPa. Each 1% of volume changes a by 0.38% and c by 0.23%.", "The integral of the spin density's size, which is 0.64 μB per atom, changes by −1.94% when squeezed and by +1.92% when stretched, so d ln m/d ln V is 0.96."]}, "run_times": {"this_property": ["r²SCAN relaxation in a fixed cell, 5 runs (8 atoms, 720 k-points, spin-polarised): from 7 s (1 step) to 23 s (2 steps) on 16 vCPUs, summing to 86 s."]}}